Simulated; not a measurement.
{"formula": "ScTi2Ga4", "space_group": "I4/mmm", "property": "magnetic moments under pressure", "method": {"name": "r²SCAN, from cells of slightly less and more volume with the shape and atoms relaxed, at 0 K", "program": "dft", "known_error": "In our tests of r²SCAN on three strongly magnetic metals, the net moment's fall with pressure was within 12% of the measured one in two of them, but three times too small in YFe₂, and in 29 crystals whose d ln m/d ln V was 1 or more, another meta-GGA found no magnetic order in half, and typically differed by a factor of two in the rest."}, "notes": ["The remaining notes are on the crystal's structure and ground state.", "r²SCAN can give a metal moments that are too large, or that the real one lacks, and can choose the wrong order."], "caution": "Some of these results are doubtful; see the notes after them.", "structure": {"cell": {"a": 6.546, "c": 5.494}, "sites": [["Sc", "2a", 0, 0, 0], ["Ti", "4d", 0, 0.5, 0.25], ["Ga", "8h", 0.3017, 0.3017, 0]], "relaxed_in": "r²SCAN", "starting_structure": "a calculated one from the Materials Project"}, "values": {"log_moment_slope_with_log_volume": 1.27, "hydrostatic_bulk_modulus_GPa": 107}, "ground_state": {"method": "r²SCAN", "program": "dft", "energy_above_hull_meV_per_atom": 0, "magnetic_order": "antiferromagnetic"}, "notes_on_the_results": {"notes": ["With 2% less and more volume (steps of 0.02 in ln V), and the shape and atoms relaxed, in the same magnetic order, the pressure changes by +2.23 and −2.04 GPa, which is a bulk modulus of 107 GPa. Each 1% of volume changes a by 0.29% and c by 0.42%.", "The integral of the spin density's size, which is 0.29 μB per atom, changes by −2.45% when squeezed and by +2.65% when stretched, so d ln m/d ln V is 1.27.", "Its elastic constants didn't settle whether the structure is mechanically stable, and these results are for it with its symmetry kept."]}, "run_times": {"this_property": ["r²SCAN relaxation in a fixed cell, 6 runs (14 atoms, 384 k-points, spin-polarised): from 26 s (2 steps) to 50 s (3 steps) on 16 vCPUs (AMD EPYC), summing to 3.3 min."]}}